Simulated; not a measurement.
{"formula": "NpNb2O8", "space_group": "C2/m", "property": "effective masses", "method": {"name": "r²SCAN without spin–orbit coupling or phonons, as the bare bands' conductivity masses, averaged over each edge's carriers at 300 K", "program": "The DFT code and BoltzTraP2 26.3.1"}, "notes": ["A carrier's mass is the harmonic mean over directions.", "The distance to the next band is the least at one k-point, among the states within 0.1 eV of the edge.", "The moments are held in their order, which a real crystal may have lost at 300 K. Another order, even of nearly the same energy, can halve or double a heavy mass.", "Values are capped at 50 mₑ. A heavier mass is only rough, and the interpolation's noise can make it far too light.", "In reality an actinide's 5f bands are much changed by spin–orbit coupling and by correlation, which are left out, so the figures for any edge that is made of them are only a rough guide.", "The remaining notes are on the crystal's structure and ground state.", "A partly filled 5f shell has several states in r²SCAN, and a calculation can end in one that is up to 0.1 eV per atom above the lowest, with another gap and another ranking of the magnetic orders.", "The ground state's moments on neptunium are the spins alone, without the orbital moments that spin–orbit coupling brings. The real moments on neptunium, and their order, may be quite different, or they may vanish.", "r²SCAN puts the filled 5f levels of neptunium too high and the empty ones too low, so the real gap may be much wider than r²SCAN's, as it was by 1.5 to 2 eV in our tests of three dioxides.", "With spin–orbit coupling a gap in r²SCAN is usually too narrow, so it needn't be nearer the real one than the gap without.", "r²SCAN can choose the wrong magnetic order, or give one to a crystal that really has none."], "caution": "Some of these results are doubtful; see the notes after them.", "values": {"electron_mass_mₑ": "over 50", "electron_masses_by_direction_mₑ": {"along b": "over 50", "at 5° from a": "over 50", "at 5° from the normal to the ab plane": "over 50"}, "electron_density_of_states_mass_mₑ": 27, "effective_density_of_conduction_states_at_300_K_per_cm3": 3.6e+21, "distance_to_the_next_conduction_band_of_its_spin_eV": 0.21, "hole_mass_mₑ": 44, "hole_masses_by_direction_mₑ": {"along b": 15, "at 3° from a": "over 50", "at 3° from the normal to the ab plane": "over 50"}, "hole_density_of_states_mass_mₑ": 24, "effective_density_of_valence_states_at_300_K_per_cm3": 3e+21, "distance_to_the_next_valence_band_of_its_spin_eV": 0.84}, "structure": {"cell": {"a": 8.878, "b": 6.058, "c": 5.126, "beta": 101.91}, "sites": [["Np", "2a", 0, 0, 0], ["Nb", "4i", 0.3282, 0, 0.5225], ["O", "4i", 0.1352, 0, 0.7842], ["O", "4i", 0.4414, 0, 0.2602], ["O", "8j", 0.1606, 0.2076, 0.2983]], "relaxed_in": "r²SCAN", "starting_structure": "a calculated one from the Alexandria database"}, "ground_state": {"method": "r²SCAN", "program": "dft", "energy_above_hull_meV_per_atom": 17, "magnetic_order": "antiferromagnetic"}, "notes_on_the_results": {"notes": ["Electrons: 150 mₑ along b, 210 at 5° from a and 1400 at 5° from the normal to the ab plane, with a harmonic mean of 240. Their density-of-states mass, with all bands and valleys, is 27.2 mₑ. At the edge's own wavevector, the next band of its spin lies 0.31 eV higher. Among the states within 0.1 eV of the edge, that vertical distance falls to about 0.21 eV.", "Holes: 14.9 mₑ along b, 2100 at 3° from a and 5100 at 3° from the normal to the ab plane, with a harmonic mean of 44.1. Their density-of-states mass, with all bands and valleys, is 24.4 mₑ. At the edge's own wavevector, the next band of its spin lies 0.91 eV lower. Among the states within 0.1 eV of the edge, that vertical distance falls to about 0.84 eV.", "The gap of these bands, 1.38 eV, is well under HSE06's, 3.64, so their edges may be other states than the real ones, or have other shapes.", "The magnetic cell is twice as large as the crystal's primitive cell. That folds the bands, so the next band can be the same one, brought from another wavevector."], "on_the_method": {"known_error": "We have no test on magnets or on bands as narrow as its electrons' and holes', whose masses depend strongly on the functional, and whose real carriers often hop as small polarons."}}, "run_times": {"this_property": ["r²SCAN single point with band energies, 5 runs (22 atoms, 144 k-points, spin-polarised): from 21 s (bands at 40 k-points) to 2.4 min (bands at 320 k-points) on 16 vCPUs, summing to 7.1 min.", "BoltzTraP2, band interpolation and Boltzmann transport (22 atoms, 10 bands, 61 irreducible k-points): 5 s on 4 vCPUs (AMD EPYC).", "Together these used 1.9 vCPU-hours."]}}